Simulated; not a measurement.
{"property": "core-level binding energies and their shifts (XPS)", "surface": "Si₀.₅Ge₀.₅(100)-(2×1), with one H on each dimer atom", "species": "GaMe3 (trimethylgallium), after a reaction on the surface. It is split into C2H6Ga (bonded to the surface's Ge) and CH3 (bonded to the surface's Si). Within the adsorbate 1 Ga–C bond opened. Within the slab 1 Ge–Si bond opened.", "structure_from": "r²SCAN+rVV10 in our DFT code relaxed it, after a search with a learned potential. That search was for the whole adsorbate and met this product on the way, so other products may lie lower, and the barrier to it wasn't calculated. In that functional it lies at -0.83 eV from the clean slab and the free adsorbate.", "series": ["Core levels of the products of the adsorption of compounds of Ga on Si₀.₅Ge₀.₅(100)-(2×1), with one H on each dimer atom, changing the ligands", "Core levels of the products of the adsorption of the compounds MMe3 on Si₀.₅Ge₀.₅(100)-(2×1), with one H on each dimer atom, changing the central atom M", "Core levels of the products of the adsorption of GaMe3 on H-ended (100) faces, changing the semiconductor", "Core levels of the products of the adsorption of GaMe3 on Si₀.₅Ge₀.₅(100), changing how the surface is ended"], "slab": "The slab was cut from the bulk crystal, with 7 atomic layers and an H-capped back. The lowest 2 layers and their H are held. Here its cell has 28 Si, 28 Ge, 33 H, Ga and 3 C in all, on 1.22 nm², which makes 0.82 of the added species per nm². The alloy is one random arrangement, with each layer half Ge and every dimer Si–Ge, whereas Ge gathers at a real face.", "definition": "A binding energy is the energy that takes one electron out of that atom's core shell, with the other electrons relaxed and the nuclei held, as in the main line of an X-ray photoelectron spectrum (XPS). It counts from the clean face's vacuum level, with the substrate's own lines held where they are on the clean face, as spectra are aligned in practice. A measured spectrum counts from the sample's Fermi level, and so lies several eV lower, so it's the distances between the lines here, the substrate's included, that compare with one. A shift is this line less the other, so that a positive one is a higher binding energy. Its initial-state part is the change in the depth of the shell's Kohn–Sham level without a hole, and its final-state part is the rest, which is negative where the hole is better screened. Satellites, multiplets and vibrations are left out.", "method": "Plane-wave PAW DFT in VASP 6.6.1, in r²SCAN, HSE06 and PBEsol, all on that one structure, with a cutoff of 450 eV, real-space projectors, Gaussian smearing of 0.05 eV, a shifted 2×2 mesh, and the Coulomb kernel cut off across the vacuum. The PAW files are Si_GW, Ge_d, H, Ga_d and C. Each energy is the difference of two self-consistent total energies, with and without the hole (ΔSCF). The hole is spherical and has no spin, and the rest of the core is frozen. The runs have no spin. The electron leaves the slab. Our own classical correction turns the thin slab, with a hole in every cell, into a thick solid with one hole. It treats the hole as a charge in a layered dielectric (after Komsa and Pasquarello, Phys. Rev. Lett. 110, 095505, 2013), whose permittivity is the slab's own answer to a field in r²SCAN. With a hole the bands' fillings are held, with few or no empty bands, so VASP's warnings of too few bands and of their order are expected. The energy is minimised until a step gains under 3 meV, or for at most 16 steps (twice, if those still gain over 30), in PBEsol from the ground state's orbitals, and then in each other functional from the last one's. That aims at the state which grows out of the ground state, though where the hole pulls an empty level down, electrons can drift into it. Ge's 3d shell is in the valence, so a hole in its 3p shell stands in for one in 3d. HSE06 took one point of that mesh, plus r²SCAN's change from there to the whole mesh. Charges are Bader's, from critic2, and count the hole's own. They're only a rough guide to a shift, since a hole makes its atom's basin swell, and the border between two atoms of one element moves easily. So a species' gain of Bader electrons overstates what the hole draws from the slab, most of all where its atom is bonded to the surface. A bond here is a distance within about 0.4 Å of the sum of two covalent radii.", "scale": "The calculation gives only differences, so each functional is made to match one measured line of each element, which no shift depends on: Ga 2p3/2 at 1116.4 eV from the Fermi level in gallium (as given by the X-Ray Data Booklet), with HSE06 made to match r²SCAN on GaMe3 gas instead; C 1s at 290.84 eV in CH4 gas (as given by Wang and Chong, 2025); Si 2p3/2 at 107.1 eV in SiH4 gas (our estimate from the 107.3 eV that Ozaki et al., 2016 give for Si 2p, which we take for the doublet's centre); Ge 3d5/2 at 36.85 eV in GeH4 gas (our estimate from the unresolved doublet's 36.9 eV in Perry and Jolly, 1973, on a later calibration). ", "known_errors": "Our lab check was on bare and ended faces of Si, Ge, diamond and SiC, small organic molecules on Si and Ge, and bare III–V faces. r²SCAN missed 31 measured shifts between two lines of one element in one sample by 0.12 eV on average, or 25% of their mean size (HSE06 by 0.12 eV and PBEsol by 0.14 eV), and by 0.6 at most, and had the right sign in 24 of the 25 of 0.2 eV or more. It missed 6 distances between lines of unlike elements by 0.17 eV on average, or 0.06% (HSE06 by 0.16 eV and PBEsol by 0.24 eV), and by 0.3 at most. In a change of those from one species or surface to another it missed by 0.23 eV, or 25% of the changes' mean size. That met our own marks. It had no case like this one, with such a species on this sort of substrate, so these values' errors may be larger. The scale of Ga is set in a metallic crystal, and carries over to other materials less well. On such scales r²SCAN's binding energies of gases were off from measurements by -0.1 to +0.1 eV for Sn, -1.2 to -0.3 eV for Ti, -1.1 to -0.3 eV for Cr, +0.3 to +0.4 eV for Fe and +0.2 to +0.9 eV for Co (at most 0.3%), and no other element was tested. A distance between such a line and another element's has that error too, and shifts between like compounds should be surer. On the molecules by which we chose the PAW files, r²SCAN's shifts differed on average from those of all-electron PySCF, whose whole core relaxes, by 0.04 eV for Ga (2%; 4 molecules; 0.29 eV in the final-state part alone), 0.05 eV for C (1%; 10 molecules; 0.03 eV in the final-state part alone), 0.18 eV for Si (7%; 6 molecules; 0.11 eV in the final-state part alone) and 0.04 eV for Ge (1%; 5 molecules; 0.10 eV in the final-state part alone). In tests on a few insulators and semiconductors, a line moved by 0.03 eV on average and 0.16 at most with the holes twice as far apart, at the same coverage (21 holes, in PBEsol); by 0.03 eV on average and 0.10 at most with a thicker slab (9 holes, in PBEsol); by 0.01 eV on average and 0.08 at most with a finer k-mesh (15 holes, in PBEsol); by 0.03 eV on average and 0.13 at most with a cutoff of 600 eV and exact projectors (9 holes, in r²SCAN). Between our thin slabs of one compound, the distance of the substrate's own lines from each other varies by up to about 0.4 eV (0.7 in SrTiO₃). No shift of a surface species from a free molecule was checked against measurements, and such a one also has the error of the face's vacuum level. The lines are for this coverage, and include the field of the species in the other cells. In three PBEsol tests outside metals, a quarter of the coverage moved a line by 0.14 to 0.37 eV, or 14 to 27% of the species' change to the vacuum level. A line also depends on its structure: bonds 0.02 Å shorter moved one molecule's Hf 4f by 0.22 eV.", "substrate": {"about": "Its own lines are of a hole on one atom near the clean slab's middle, which is only 4 Å under its outermost atoms, moved by their initial-state shifts to the mean of that element's atoms there.", "binding_energy_eV": {"Si 2p3/2": {"r²SCAN": 103.95, "HSE06": 104.0, "PBEsol": 104.08}, "Ge 3d5/2": {"r²SCAN": 33.63, "HSE06": 33.68, "PBEsol": 33.69}}, "standard_deviation_of_those_atoms'_levels_in_r²SCAN_eV": {"Si": 0.18, "Ge": 0.12}, "electronic_permittivity_in_the_slab's_middle_in_r²SCAN": 12.6, "change_of_the_vacuum_level_from_the_clean_face's_in_r²SCAN_eV": -0.43}, "lines": [{"line": "Ga 2p3/2", "atom": "Ga1", "which_is": "Ga in C2H6Ga, bonded to 2 C, and to Ge of the surface", "atoms_like_it_with_itself": 1, "bond_lengths_ang": {"C": [1.96, 1.96], "surface Ge": [2.44]}, "height_over_the_clean_face's_outermost_heavy_atom_ang": 2.5, "binding_energy_eV": {"r²SCAN": 1122.03, "HSE06": 1122.03, "PBEsol": 1121.87}, "shifts": [{"from": "free GaMe3's Ga bonded to 3 C", "eV": {"r²SCAN": -1.13, "HSE06": -1.13, "PBEsol": -1.2}, "initial-state_part_in_r²SCAN_eV": 0.99, "final-state_part_in_r²SCAN_eV": -2.12}], "in_r²SCAN": {"bader_charge_without_and_with_the_hole_e": [1.02, 1.08], "species'_gain_of_bader_electrons_with_the_hole": 0.57, "correction_for_the_hole's_images_already_included_eV": 2.79}}, {"line": "C 1s", "atom": "C2", "which_is": "C in CH3, bonded to 3 H, and to Si of the surface", "atoms_like_it_with_itself": 1, "bond_lengths_ang": {"H": [1.09, 1.09, 1.1], "surface Si": [1.89]}, "height_over_the_clean_face's_outermost_heavy_atom_ang": 1.7, "binding_energy_eV": {"r²SCAN": 289.07, "HSE06": 289.08, "PBEsol": 289.03}, "shifts": [{"from": "free GaMe3's C bonded to 3 H and Ga", "eV": {"r²SCAN": -0.51, "HSE06": -0.52, "PBEsol": -0.64}, "initial-state_part_in_r²SCAN_eV": 1.36, "final-state_part_in_r²SCAN_eV": -1.87}], "in_r²SCAN": {"bader_charge_without_and_with_the_hole_e": [-0.67, -1.39], "species'_gain_of_bader_electrons_with_the_hole": 0.3, "correction_for_the_hole's_images_already_included_eV": 2.64}}, {"line": "C 1s", "atom": "C3", "which_is": "C in C2H6Ga, bonded to 3 H and Ga", "atoms_like_it_with_itself": 2, "bond_lengths_ang": {"H": [1.09, 1.09, 1.09], "Ga": [1.96]}, "height_over_the_clean_face's_outermost_heavy_atom_ang": 3.5, "binding_energy_eV": {"r²SCAN": 288.66, "HSE06": 288.66, "PBEsol": 288.7}, "shifts": [{"from": "free GaMe3's C bonded to 3 H and Ga", "eV": {"r²SCAN": -0.92, "HSE06": -0.93, "PBEsol": -0.97}, "initial-state_part_in_r²SCAN_eV": 0.68, "final-state_part_in_r²SCAN_eV": -1.6}], "in_r²SCAN": {"bader_charge_without_and_with_the_hole_e": [-0.44, -1.23], "species'_gain_of_bader_electrons_with_the_hole": 0.33, "correction_for_the_hole's_images_already_included_eV": 3.02}}, {"line": "Si 2p3/2", "atom": "Si4", "which_is": "surface Si bonded to H, Si and Ge, and to C of the species", "atoms_like_it_with_itself": 1, "bond_lengths_ang": {"H": [1.49], "Si": [2.35], "Ge": [2.4], "species C": [1.89]}, "height_over_the_clean_face's_outermost_heavy_atom_ang": 0.0, "binding_energy_eV": {"r²SCAN": 104.42, "HSE06": 104.45, "PBEsol": 104.44}, "shifts": [{"from": "the substrate's own line", "eV": {"r²SCAN": 0.46, "HSE06": 0.45, "PBEsol": 0.36}, "initial-state_part_in_r²SCAN_eV": -0.02, "final-state_part_in_r²SCAN_eV": 0.48}], "in_r²SCAN": {"bader_charge_without_and_with_the_hole_e": [1.47, 0.3], "correction_for_the_hole's_images_already_included_eV": 2.4}}, {"line": "Ge 3d5/2", "atom": "Ge5", "which_is": "surface Ge bonded to H and 2 Ge, and to Ga of the species", "atoms_like_it_with_itself": 1, "bond_lengths_ang": {"H": [1.55], "Ge": [2.44, 2.46], "species Ga": [2.44]}, "height_over_the_clean_face's_outermost_heavy_atom_ang": 0.2, "binding_energy_eV": {"r²SCAN": 33.64, "HSE06": 33.7, "PBEsol": 33.69}, "shifts": [{"from": "the substrate's own line", "eV": {"r²SCAN": 0.01, "HSE06": 0.02, "PBEsol": 0.0}, "initial-state_part_in_r²SCAN_eV": -0.19, "final-state_part_in_r²SCAN_eV": 0.2}], "in_r²SCAN": {"bader_charge_without_and_with_the_hole_e": [0.14, -0.09], "correction_for_the_hole's_images_already_included_eV": 2.46}}], "agreement_of_the_functionals": {"shifts_whose_sign_they_agree_on": 4, "shifts_whose_sign_they_disagree_on": 0, "other_shifts_within_0.1_eV_of_zero_in_one_or_more": 1, "their_mean_span": "0.08 eV, or 13% of the shifts' mean size"}, "clean_face's_top_atoms'_binding_energies_in_r²SCAN_eV": ["Ge bonded to H, 2 Ge and Si, 0.0 Å deep: 33.85", "Si bonded to H and 3 Ge, 0.0 Å deep: 104.17", "Ge bonded to H, 2 Si and Ge, 0.0 Å deep: 33.84", "Ge bonded to H and 3 Si, 0.0 Å deep: 33.86", "Si bonded to H, Si and 2 Ge, 0.1 Å deep: 104.14", "Si bonded to H, 2 Si and Ge, 0.1 Å deep: 104.13", "Ge bonded to Si and 3 Ge, 1.2 Å deep: 33.63", "Si bonded to Si and 3 Ge, 1.3 Å deep: 103.95"], "structure": {"about": "In Å, with z along the outward normal. The atoms with lines are numbered, and the rest of the species and the slab's nearest atoms follow.", "cell_ang": [[11.067, 0.0, 0.0], [0.0, 11.067, 0.0], [0.0, 0.0, 24.0]], "atoms": ["Ga1 0.00 0.00 0.00", "C2 -1.79 2.21 -0.84", "C3 1.25 1.11 1.03", "Si4 -2.58 2.74 -2.47", "Ge5 0.51 -0.46 -2.35", "H 2.27 0.74 0.91", "H 1.00 1.10 2.09", "H 1.24 2.14 0.67", "H -0.78 1.86 -1.07", "H -2.36 1.42 -0.35", "H -1.70 3.06 -0.17", "C -1.49 -0.96 0.85", "H -2.36 -1.02 0.20", "H -1.17 -1.98 1.07", "H -1.77 -0.47 1.78", "H -3.64 3.74 -2.13", "H 1.61 -1.56 -2.27", "Si -1.04 3.86 -3.85", "Ge -3.78 1.07 -3.71", "Ge -1.11 -1.65 -3.73", "Ge 1.66 1.15 -3.79", "H -2.66 -3.05 -1.20", "H 2.90 2.66 -1.15", "H 0.40 5.13 -1.13", "H -5.14 -0.55 -1.08", "Si -2.98 -2.60 -2.59", "Si 2.54 3.01 -2.56"]}, "run_times": ["the ground state of a slab in VASP, in PBEsol and then r²SCAN, with its answer to a field (93 atoms): 883 s on 16 vCPUs (AMD EPYC).", "the ground state of a slab in VASP, in PBEsol and then r²SCAN and then HSE06 (93 atoms): 1,232 s on 16 vCPUs (AMD EPYC).", "a core hole of a slab in VASP, in PBEsol and then r²SCAN, 5 runs (93 atoms): 380 to 557 s each on 16 vCPUs (AMD EPYC, Intel Xeon).", "a core hole of a slab in VASP, in PBEsol and then r²SCAN and then HSE06, 5 runs (93 atoms): 826 to 1,455 s each on 16 vCPUs (AMD EPYC, Intel Xeon)."]}